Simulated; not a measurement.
{"formula": "BaYPd2As2", "space_group": "P-3m1", "property": "optical response and colour of a metal", "method": {"name": "r²SCAN", "program": "dft", "known_error": "In our tests on 21 metals, its reflectance near 633 nm missed the measured one by 4 percentage points in the median, but by 19 to 28 in copper, TiN and AuAl₂, and in an earlier test by 38 in VN."}, "notes": ["The spectrum is that of independent particles, without local fields or spin–orbit coupling. The free electrons' damping isn't calculated, but taken as 0.1 eV. The transitions between bands are smeared by 0.1 eV, and their lifetimes, which would smooth peaks and dips, are left out.", "A reflectance is a flat surface's at normal incidence, and the colour is that of its mirror reflection in daylight. They and ε are means over polarisations. The film is free-standing and has that mean ε, and the sunlight is AM1.5G. The sphere is far smaller than the wavelength, and a value for a range is a mean over photon energy. The dip is the lowest clear local minimum from 390 to 750 nm, and its place is only rough.", "The lowest plasmon is taken as the first energy at which ε₁ rises through zero with an ε₂ under 2, or under 5 if that zero is sharp. The strongest peak of energy loss can lie far higher. Over 8 eV ε₁ often grazes zero, so the plasmon can be many eV wide, and another zero could have counted. Its energy hasn't been tested against measurement."], "values": {"unscreened_plasma_energy_of_free_electrons_eV": 3.58, "least_unscreened_plasma_energy_over_polarisations_eV": 0.48, "polarisation_of_plasmon_and_onset": "across c", "lowest_plasmon_eV": 12.68, "interband_onset_eV": null, "reflectance_percent": {"450 nm": 29, "550 nm": 46, "633 nm": 47, "650 nm": 46}, "permittivity_at_633_nm": {"ε1": 4.5, "ε2": 16}, "dip_in_reflectance": {"wavelength_nm": 420, "reflectance_percent": 25}, "interband_ε2": {"0.5 eV": 20, "0.75 eV": 17, "1 eV": 4.1, "1.25 eV": 4.9, "1.5 eV": 9.0, "2 eV": 16, "3 eV": 5.5, "5 eV": 6.8}, "colour_CIELAB": {"L*": 73, "a*": -7, "b*": 19, "C*": 20}, "sunlight_absorbed_by_an_opaque_piece_percent": 54, "daylight_through_a_10_nm_film_percent": 35, "width_of_hyperbolic_range_eV": 0.46, "absorption_of_a_small_sphere_in_water_um2_per_um3": {"400 to 700 nm": 21, "700 to 1350 nm": 8.1}, "mean_interband_ε2_from_800_to_2500_nm": 10}, "structure": {"cell": {"a": 4.329, "c": 8.512}, "sites": [["Ba", "1a", 0, 0, 0], ["Y", "1b", 0, 0, 0.5], ["Pd", "2d", "1/3", "2/3", 0.2851], ["As", "2d", "1/3", "2/3", 0.7202]], "relaxed_in": "r²SCAN", "starting_structure": "a calculated one from the Alexandria database"}, "ground_state": {"method": "r²SCAN", "program": "dft", "energy_above_hull_meV_per_atom": 0, "magnetic_order": "none"}, "notes_on_the_results": {"notes": ["The free electrons' plasma energy is 3.58 eV (4.4 across c and 0.5 along c). The plasmon is given for light polarised across c, where the crystal conducts best. That polarisation's ε₁ first rises through zero at 1.26 eV, but with an ε₂ of 7.2 that is too damped to count as a plasmon. The lowest zero that is sharp, or has little loss, is the plasmon at 12.68 eV.", "Up to 8 eV, the mean ε₂ of the transitions between bands has local peaks of 16 at 1.9 eV, 11 at 4.0 eV and 6.4 at 7.4 eV. For light polarised across c, the ε₂ of the transitions between bands is already over 1 at 0.3 eV, the lowest energy that is looked at, so no onset is given. A clear window, in which it stays under 1 just above the plasmon, is looked for only where the plasmon lies under 5 eV.", "Between 0.5 and 5 eV, a small sphere of it in water absorbs with its most prominent peak at 2.56 eV, where its cross-section for each volume is 34 μm² per μm³ and ε is −1.2 + 5.8i for the polarisation that absorbs most. By 5 eV that cross-section has risen further, to 52. The sphere's plasmon needs ε₁ near −3.5 and a small ε₂.", "From 0.70 eV to 1.16 eV the crystal is hyperbolic: ε₁ is negative for one polarisation and positive for another, and in both larger in size than ε₂. The loss matters least at 1.00 eV, where ε is −17 + 7.6i across c and 16 + 0.74i along c. Its lower end is set by the negative ε₁, and just beyond it ε is −34 + 34i across c. Its upper end is set by the negative ε₁, and just beyond it ε is −4.6 + 5.2i across c. The next widest such range is from 0.30 to 0.54 eV."]}, "run_times": {"this_property": ["r²SCAN single point with independent-particle optics (6 atoms, 500 k-points, 104 bands, k·p interpolation between the k-points): 72 s on 4 vCPUs (AMD EPYC)."]}}